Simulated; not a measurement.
{"material": "amorphous Zr₆₀Sr₄₀ oxide", "family": "amorphous high-κ oxides", "design": {"base": "Zr", "second": "Sr", "second_percent": 40, "third": null, "third_percent": 0, "fourth": null, "fourth_percent": 0, "nitrogen": 0}, "nominal_atomic_percent": {"O": 61.54, "Sr": 15.38, "Zr": 23.08}, "method": "One cell of this glass, which learned potentials quenched from the melt and DFT then relaxed. One cell's values scatter about the glass's. Springs kept the hot anions from pairing. So fast a quench leaves more disorder than a real glass has, and the composition may really crystallise or unmix. VASP then calculated the cells in r²SCAN+rVV10 at one k-point, without spin. A cell counts as relaxed if no force is over 0.15 eV/Å. A learned potential proposes how the ions follow a strain or a field, and directions in which it slides are pinned. That can leave one cell's modulus a fifth too high. The moduli are Voigt's averages, an upper bound. Neighbours are counted within 1.32 times the cation's usual distance to its three nearest anions, and their means are over the cations. The mean bond length averages each kind of bond's median. The formation energy is from the elements' crystals and molecules, whose runs had their own cutoff and k-meshes, with no correction. The electrons' responses are plain r²SCAN's. The spectrum is of independent electrons on a finer mesh, with the empty bands raised by HSE06's shift. Tauc's line is fitted where α is 30,000 to 200,000 per cm, and no gap is given where it ends well below the cells' lowest transitions. The index is at 633 nm, from ε∞ in a finite field, with that spectrum's dispersion.", "check_against_measurements": {"summary": "Against measurements on dense films and bulk glasses of oxides and oxynitrides, this method's mean error, and its root-mean-square error in a change, were: density 1% low and 5% (45 cases); Young's modulus 18% low and 21% (29 cases); index 1% high and 3% (34 cases); dielectric constant κ 3% low and 37% (76 cases); Tauc gap 13% low and 23% (31 cases, and 1 with no value). Over amorphous materials of all sorts, they were 1% high and 2% for 50 bond lengths, and 1% high and 13% for 53 coordination numbers. No formation energy or thermal conductivity was compared.", "properties": {"density": {"bar": "met", "least_change_taken_as_resolved": "12%"}, "Young's modulus": {"bar": "missed, with an error in a change of 21% (23% among films), against a bar of 11% and 64% for predicting no change", "least_change_taken_as_resolved": "26%"}, "refractive index": {"bar": "missed, with an error in a change of 4.1% among films, against a bar of 3.5% and 19% for predicting no change", "least_change_taken_as_resolved": "7%"}, "dielectric constant κ": {"bar": "missed, with an error in a change of 37% (45% among films), against a bar of 15% and 90% for predicting no change", "least_change_taken_as_resolved": "57%"}, "Tauc gap": {"bar": "missed, with an error in a change of 23%, against a bar of 9% and 39% for predicting no change", "least_change_taken_as_resolved": "26%"}, "mean bond length": {"bar": "missed, with an error in a change of 2.7% among films, against a bar of 2% and 22% for predicting no change", "least_change_taken_as_resolved": "4%"}, "mean coordination number": {"bar": "missed, with an error in a change of 13% (15% among films), against a bar of 10% and 69% for predicting no change", "least_change_taken_as_resolved": "17%"}}}, "known_limit": "In the comparison with measurements, five of nine films with much La or Zr had a calculated κ of 1.6 to 1.8 times the measured one, though two of LaLuO₃ had a third too little. So a rise in κ that comes from adding either may not be real.", "atoms_in_the_cell": {"O": 62, "Sr": 16, "Zr": 23}, "density_g_per_cm3": 5.119, "youngs_modulus_gpa": 112.12, "mean_coordination": 6.308, "mean_bond_length_angstrom": 2.299, "formation_energy_ev_per_atom": -3.528, "static_dielectric_constant": 20.79, "refractive_index": 2.029, "tauc_gap_ev": 5.297, "bulk_modulus_gpa": 91.595, "shear_modulus_gpa": 43.256, "electronic_dielectric_constant": 3.985, "hse06_gap_between_levels_at_gamma_ev": 4.867, "failures": [], "structure_from_the_learned_potential": {"cubic_cell_side_angstrom": 11.402, "positions_angstrom": {"O": [[1.132, 10.782, 5.534], [0.901, 1.904, 5.894], [9.395, 4.489, 3.457], [0.794, 4.494, 1.102], [2.934, 10.159, 7.579], [8.447, 1.439, 2.401], [10.396, 10.242, 3.874], [9.447, 8.289, 10.274], [1.494, 8.595, 3.938], [11.26, 1.16, 3.284], [3.313, 4.133, 10.842], [9.659, 7.202, 7.919], [3.421, 2.941, 3.364], [4.629, 6.733, 5.05], [5.974, 11.393, 9.445], [10.636, 11.013, 9.383], [0.584, 8.907, 9.83], [7.577, 9.662, 3.942], [4.841, 3.888, 8.571], [6.679, 7.022, 9.234], [2.113, 4.207, 7.361], [6.658, 2.9, 10.322], [7.504, 1.601, 7.839], [10.144, 1.314, 7.277], [3.921, 1.6, 10.007], [9.882, 7.246, 1.665], [7.302, 7.207, 5.974], [5.718, 1.231, 0.941], [9.955, 2.615, 9.302], [1.754, 5.416, 4.65], [9.066, 3.739, 0.71], [7.51, 7.065, 2.946], [10.529, 4.106, 6.875], [7.632, 3.948, 5.649], [0.956, 3.689, 9.602], [6.913, 3.957, 2.239], [3.542, 9.512, 10.117], [1.797, 1.471, 8.402], [3.475, 0.435, 4.835], [0.256, 10.35, 1.047], [4.513, 4.17, 5.575], [9.031, 1.714, 5.135], [2.273, 6.656, 9.748], [9.205, 9.807, 1.382], [8.116, 4.713, 8.226], [4.736, 8.982, 3.356], [3.124, 11.356, 0.983], [3.769, 6.154, 1.167], [4.276, 1.659, 7.071], [0.604, 8.39, 7.28], [6.26, 1.76, 4.301], [10.288, 7.609, 4.443], [3.067, 7.206, 7.261], [5.76, 9.54, 6.002], [8.657, 0.83, 11.246], [5.6, 9.762, 0.69], [10.085, 10.145, 6.428], [10.346, 5.451, 10.228], [8.334, 10.221, 8.429], [11.265, 1.663, 0.463], [7.704, 6.053, 0.072], [1.19, 7.488, 0.84]], "Sr": [[7.46, 8.486, 0.219], [3.423, 8.982, 5.412], [0.395, 5.911, 8.298], [4.842, 5.193, 3.165], [3.538, 2.36, 1.058], [1.33, 0.035, 10.5], [0.901, 3.3, 3.731], [3.492, 8.584, 1.358], [5.561, 5.193, 10.573], [6.105, 5.504, 7.046], [9.199, 5.949, 5.688], [1.748, 10.938, 3.055], [0.519, 6.561, 2.953], [5.999, 9.149, 8.318], [5.896, 11.064, 2.836], [7.69, 11.044, 6.069]], "Zr": [[10.957, 8.593, 0.277], [4.683, 11.098, 11.017], [10.162, 0.417, 1.614], [0.094, 8.968, 5.366], [8.998, 0.637, 9.247], [7.446, 2.286, 0.668], [3.066, 5.526, 6.045], [9.145, 8.757, 3.135], [4.473, 2.234, 4.962], [2.328, 8.496, 8.764], [10.21, 9.186, 8.417], [5.683, 1.912, 8.819], [0.206, 2.659, 7.822], [8.714, 3.098, 7.127], [10.787, 3.591, 11.066], [8.488, 5.529, 1.838], [2.522, 0.477, 6.709], [2.136, 5.708, 0.096], [8.029, 2.924, 3.853], [10.772, 0.561, 5.318], [8.634, 6.294, 9.445], [6.233, 8.125, 4.608], [2.973, 3.248, 9.043]]}}, "structure_relaxed_by_dft": {"cubic_cell_side_angstrom": 11.337, "positions_angstrom": {"O": [[1.154, 10.691, 5.486], [0.923, 1.877, 5.867], [9.411, 4.47, 3.441], [0.78, 4.431, 1.131], [2.908, 10.107, 7.56], [8.412, 1.431, 2.403], [10.32, 10.193, 3.816], [9.373, 8.236, 10.18], [1.482, 8.539, 3.846], [11.213, 1.157, 3.269], [3.298, 4.066, 10.8], [9.617, 7.151, 7.855], [3.398, 2.951, 3.383], [4.63, 6.687, 5.013], [5.976, 11.302, 9.401], [10.573, 10.926, 9.355], [0.582, 8.81, 9.721], [7.503, 9.639, 3.855], [4.822, 3.887, 8.538], [6.63, 6.995, 9.217], [2.093, 4.172, 7.313], [6.625, 2.892, 10.272], [7.453, 1.591, 7.764], [10.096, 1.277, 7.252], [3.893, 1.552, 9.959], [9.813, 7.192, 1.636], [7.198, 7.322, 6.08], [5.651, 1.243, 0.967], [9.874, 2.628, 9.226], [1.754, 5.453, 4.669], [9.009, 3.729, 0.716], [7.479, 6.997, 3.031], [10.489, 4.084, 6.769], [7.57, 3.973, 5.606], [0.948, 3.677, 9.557], [6.875, 3.937, 2.244], [3.545, 9.418, 10.094], [1.781, 1.447, 8.363], [3.497, 0.423, 4.793], [0.276, 10.262, 1.026], [4.503, 4.161, 5.573], [9.022, 1.755, 5.126], [2.252, 6.552, 9.66], [9.155, 9.742, 1.315], [8.086, 4.715, 8.167], [4.656, 8.884, 3.337], [3.097, 11.28, 0.989], [3.732, 6.102, 1.151], [4.25, 1.672, 7.062], [0.683, 8.253, 7.159], [6.26, 1.735, 4.333], [10.207, 7.557, 4.391], [3.285, 7.185, 7.291], [5.679, 9.601, 5.866], [8.61, 0.825, 11.189], [5.555, 9.719, 0.761], [10.058, 10.074, 6.371], [10.31, 5.446, 10.21], [8.294, 10.149, 8.33], [11.217, 1.631, 0.441], [7.652, 6.046, 0.091], [1.162, 7.41, 0.805]], "Sr": [[7.373, 8.493, 0.125], [3.373, 8.913, 5.382], [0.366, 5.87, 8.225], [4.786, 5.149, 3.15], [3.43, 2.337, 1.094], [1.355, 0.004, 10.419], [0.821, 3.326, 3.789], [3.425, 8.523, 1.342], [5.501, 5.189, 10.555], [6.052, 5.51, 7.058], [9.069, 5.981, 5.673], [1.746, 10.881, 3.022], [0.503, 6.491, 2.923], [5.995, 9.047, 8.134], [5.721, 11.014, 2.894], [7.62, 11.032, 5.958]], "Zr": [[10.884, 8.533, 0.241], [4.676, 11.039, 10.974], [10.093, 0.392, 1.597], [0.105, 8.883, 5.298], [8.938, 0.617, 9.178], [7.39, 2.271, 0.69], [3.085, 5.516, 6.052], [9.07, 8.716, 3.082], [4.468, 2.234, 4.965], [2.374, 8.414, 8.724], [10.162, 9.122, 8.331], [5.659, 1.892, 8.777], [0.214, 2.65, 7.776], [8.678, 3.093, 7.074], [10.728, 3.548, 11.018], [8.462, 5.506, 1.838], [2.521, 0.474, 6.66], [2.097, 5.638, 0.082], [8.0, 2.933, 3.839], [10.727, 0.541, 5.287], [8.589, 6.268, 9.422], [6.186, 8.092, 4.554], [2.964, 3.218, 8.988]]}}, "run_times": ["melt and quench on the learned potential PET-MAD-S 1.6 (with VASP's single points, to correct its pressure), 6 runs (99 to 101 atoms): 3,322 to 7,660 s each on 4 vCPUs (AMD EPYC, Intel Xeon).", "r²SCAN+rVV10 relaxation in VASP, 6 runs (99 to 101 atoms): 293 to 889 s each on 16 vCPUs (AMD EPYC, Intel Xeon).", "r²SCAN response to a field in VASP, 4 runs (99 to 101 atoms): 1,334 to 3,180 s each on 16 vCPUs (AMD EPYC, Intel Xeon).", "r²SCAN+rVV10 force constants in VASP, 4 runs (99 to 101 atoms): 564 to 1,047 s each on 16 vCPUs (AMD EPYC, Intel Xeon).", "r²SCAN+rVV10 elastic constants in VASP, 6 runs (99 to 101 atoms): 762 to 1,721 s each on 16 vCPUs (AMD EPYC, Intel Xeon).", "HSE06 levels in VASP, 4 runs (99 to 101 atoms): 311 to 432 s each on 16 vCPUs (AMD EPYC, Intel Xeon).", "r²SCAN optical spectrum in VASP, 4 runs (99 to 101 atoms): 752 to 1,433 s each on 16 vCPUs (AMD EPYC)."]}